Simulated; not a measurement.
{"series": "Hyperfine couplings: added H atoms in amorphous In–Ga–Zn oxide (In:Ga:Zn = 1:1:4)", "what_changes": "the site", "about": "These values are gathered from the members' own records, and the series may have further members that aren't given here. A pair of members is compared in the methods that have both. The methods disagree on it if two put it in opposite orders, each by more than any stated margin, and it's otherwise too close to tell if one is within that margin. Signs are counted likewise. A percentage is null where the mean size is within the margin. Agreement between methods doesn't show that they're right.", "quantities": [{"quantity": "the standard deviation of the whole ESR pattern at charge 0 (with a neutral H atom or a hole on O), in mT", "methods_and_checks": ["Plane-wave PAW DFT in VASP 6.6.1, with the potentials In_d, Ga_d_GW, Zn, O and H, at 450 eV, in a periodic amorphous cell of about 72 metal atoms, made self-consistent at the one k-point (¼, ¼, ¼). Each run begins with a rough one in PBEsol, which in a charged cell gives a BRMIX warning, as it starts from neutral atoms. Every run is a single point at a structure that r²SCAN relaxed in our DFT code, in a cell that a learned potential had quenched. A defect's structure is a minimum from a search about one site. It needn't be the lowest there, nor its charge the stable one. The cell has one defect for about 100 O, and a uniform background cancels any charge. Its O are matched to the perfect film's by the least movement, which also names any vacant site, and a distance from the defect is from the nearest of that site and its H. r²SCAN and LAK are meta-GGAs, and HSE06 is a screened hybrid. A hyperfine coupling, as ESR or ENDOR sees it, is between the cell's one unpaired electron and a nucleus, with the atoms at rest, scalar relativity and no spin–orbit coupling. It has an isotropic (Fermi contact) part and a dipolar one, and its principal values include both. The core's polarisation is included for O, and left out for the metals. The nuclear g-factors are 5.586 for ¹H, −0.758 for ¹⁷O, 1.231 for ¹¹⁵In, 1.344 for ⁶⁹Ga and 0.350 for ⁶⁷Zn, from PySCF's table. An atom's spin is that within its own sphere, so the atoms' spins add up to less than one, and H's small sphere holds only about 37% of a neutral H atom's. The spread is the share of the atoms over which the spin lies, by the participation ratio of their spins' sizes. The pattern's standard deviation is that in field of all the ESR lines together, resolved splittings included, from the couplings of all the cell's In, Ga and H, taken as those isotopes, over all directions, at a g of 2 and in a much greater field. It isn't one line's width, and where one nucleus gives most of it, ESR may see separate lines. In, Ga and Zn count as bonded to O within 2.65, 2.35 and 2.5 Å, and to H within 2.45, 2.2 and 2.25, and H to O within 1.3. Such a form is almost never the stable one, and many sites have none. Of about 2,100, 99% lay over the mean of the two neighbouring charges in HSE06, and a neutral H atom by 1.7 to 3.2 eV. In eight small radicals in r²SCAN, each element's largest principal values were on average within 3% of those of PySCF with all electrons. In another, whose spin lies in a p orbital of O, r²SCAN's isotropic part there was 50% too large, and HSE06's 4%. At a Zn with spin in its d shell, the core's term that is left out can exceed the isotropic coupling. In six defects' cells in r²SCAN, four k-points moved the largest isotropic coupling by at most 3%, though in three the gap closed, so a larger cell, which wasn't tried, might not hold the electron so. LAK's and HSE06's values are at r²SCAN's structure, and would differ at their own. No second code has repeated a film. Against the largest principal values at ten nuclei, of interstitial Zn in ZnSe, H in CaF₂, muonium in MgO and the radicals ZnH, GaO and InO, HSE06's median miss was 5%, with eight within 30%, which passes our bars of 15% and three quarters. r²SCAN's was 5%, and LAK's 6%. But the only Ga and In among them, in GaO and InO, were 46 and 68% too small in HSE06, 30 and 44% in r²SCAN, and 10 and 12% in LAK. We found no measured coupling of a vacancy, or in a film."], "members": [{"member": "cell 2, site 98", "note": "Its form relaxes to another structure in HSE06, and ionises.", "r²SCAN": 25.3, "LAK": 22.0, "HSE06": 39.9}, {"member": "cell 3, site 145", "note": "Its form relaxes to another structure in HSE06, and ionises.", "r²SCAN": 13.4, "LAK": 13.8}, {"member": "cell 4, site 130", "note": "Its form relaxes to another structure in HSE06, and ionises."}, {"member": "cell 5, site 79", "r²SCAN": 14.5, "LAK": 14.3, "HSE06": 15.7}, {"member": "cell 5, site 97", "note": "Its form relaxes to another structure in HSE06, and ionises."}, {"member": "cell 6, site 102"}, {"member": "cell 6, site 108", "note": "Its form relaxes to another structure in HSE06, and ionises."}, {"member": "cell 6, site 118", "note": "Its form relaxes to another structure in HSE06, and ionises."}]}, {"quantity": "¹H's isotropic coupling at an H that isn't a hydroxyl's at charge 0 (with a neutral H atom or a hole on O), in MHz", "methods_and_checks": ["Plane-wave PAW DFT in VASP 6.6.1, with the potentials In_d, Ga_d_GW, Zn, O and H, at 450 eV, in a periodic amorphous cell of about 72 metal atoms, made self-consistent at the one k-point (¼, ¼, ¼). Each run begins with a rough one in PBEsol, which in a charged cell gives a BRMIX warning, as it starts from neutral atoms. Every run is a single point at a structure that r²SCAN relaxed in our DFT code, in a cell that a learned potential had quenched. A defect's structure is a minimum from a search about one site. It needn't be the lowest there, nor its charge the stable one. The cell has one defect for about 100 O, and a uniform background cancels any charge. Its O are matched to the perfect film's by the least movement, which also names any vacant site, and a distance from the defect is from the nearest of that site and its H. r²SCAN and LAK are meta-GGAs, and HSE06 is a screened hybrid. A hyperfine coupling, as ESR or ENDOR sees it, is between the cell's one unpaired electron and a nucleus, with the atoms at rest, scalar relativity and no spin–orbit coupling. It has an isotropic (Fermi contact) part and a dipolar one, and its principal values include both. The core's polarisation is included for O, and left out for the metals. The nuclear g-factors are 5.586 for ¹H, −0.758 for ¹⁷O, 1.231 for ¹¹⁵In, 1.344 for ⁶⁹Ga and 0.350 for ⁶⁷Zn, from PySCF's table. An atom's spin is that within its own sphere, so the atoms' spins add up to less than one, and H's small sphere holds only about 37% of a neutral H atom's. The spread is the share of the atoms over which the spin lies, by the participation ratio of their spins' sizes. The pattern's standard deviation is that in field of all the ESR lines together, resolved splittings included, from the couplings of all the cell's In, Ga and H, taken as those isotopes, over all directions, at a g of 2 and in a much greater field. It isn't one line's width, and where one nucleus gives most of it, ESR may see separate lines. In, Ga and Zn count as bonded to O within 2.65, 2.35 and 2.5 Å, and to H within 2.45, 2.2 and 2.25, and H to O within 1.3. Such a form is almost never the stable one, and many sites have none. Of about 2,100, 99% lay over the mean of the two neighbouring charges in HSE06, and a neutral H atom by 1.7 to 3.2 eV. In eight small radicals in r²SCAN, each element's largest principal values were on average within 3% of those of PySCF with all electrons. In another, whose spin lies in a p orbital of O, r²SCAN's isotropic part there was 50% too large, and HSE06's 4%. At a Zn with spin in its d shell, the core's term that is left out can exceed the isotropic coupling. In six defects' cells in r²SCAN, four k-points moved the largest isotropic coupling by at most 3%, though in three the gap closed, so a larger cell, which wasn't tried, might not hold the electron so. LAK's and HSE06's values are at r²SCAN's structure, and would differ at their own. No second code has repeated a film. Against the largest principal values at ten nuclei, of interstitial Zn in ZnSe, H in CaF₂, muonium in MgO and the radicals ZnH, GaO and InO, HSE06's median miss was 5%, with eight within 30%, which passes our bars of 15% and three quarters. r²SCAN's was 5%, and LAK's 6%. But the only Ga and In among them, in GaO and InO, were 46 and 68% too small in HSE06, 30 and 44% in r²SCAN, and 10 and 12% in LAK. We found no measured coupling of a vacancy, or in a film."], "members": [{"note": "Its form relaxes to another structure in HSE06, and ionises.", "r²SCAN": 405.0, "LAK": 368.0, "HSE06": 621.0}, {"note": "Its form relaxes to another structure in HSE06, and ionises.", "r²SCAN": 685.0, "LAK": 676.0, "HSE06": 789.0}, {"note": "Its form relaxes to another structure in HSE06, and ionises."}, {"r²SCAN": 808.0, "LAK": 799.0, "HSE06": 876.0}, {"note": "Its form relaxes to another structure in HSE06, and ionises."}, {"note": "Its form relaxes to another structure in HSE06, and ionises."}, {"note": "Its form relaxes to another structure in HSE06, and ionises."}]}, {"quantity": "⁶⁷Zn's isotropic coupling at the metal with the most spin at charge 0 (with a neutral H atom or a hole on O), in MHz", "methods_and_checks": ["Plane-wave PAW DFT in VASP 6.6.1, with the potentials In_d, Ga_d_GW, Zn, O and H, at 450 eV, in a periodic amorphous cell of about 72 metal atoms, made self-consistent at the one k-point (¼, ¼, ¼). Each run begins with a rough one in PBEsol, which in a charged cell gives a BRMIX warning, as it starts from neutral atoms. Every run is a single point at a structure that r²SCAN relaxed in our DFT code, in a cell that a learned potential had quenched. A defect's structure is a minimum from a search about one site. It needn't be the lowest there, nor its charge the stable one. The cell has one defect for about 100 O, and a uniform background cancels any charge. Its O are matched to the perfect film's by the least movement, which also names any vacant site, and a distance from the defect is from the nearest of that site and its H. r²SCAN and LAK are meta-GGAs, and HSE06 is a screened hybrid. A hyperfine coupling, as ESR or ENDOR sees it, is between the cell's one unpaired electron and a nucleus, with the atoms at rest, scalar relativity and no spin–orbit coupling. It has an isotropic (Fermi contact) part and a dipolar one, and its principal values include both. The core's polarisation is included for O, and left out for the metals. The nuclear g-factors are 5.586 for ¹H, −0.758 for ¹⁷O, 1.231 for ¹¹⁵In, 1.344 for ⁶⁹Ga and 0.350 for ⁶⁷Zn, from PySCF's table. An atom's spin is that within its own sphere, so the atoms' spins add up to less than one, and H's small sphere holds only about 37% of a neutral H atom's. The spread is the share of the atoms over which the spin lies, by the participation ratio of their spins' sizes. The pattern's standard deviation is that in field of all the ESR lines together, resolved splittings included, from the couplings of all the cell's In, Ga and H, taken as those isotopes, over all directions, at a g of 2 and in a much greater field. It isn't one line's width, and where one nucleus gives most of it, ESR may see separate lines. In, Ga and Zn count as bonded to O within 2.65, 2.35 and 2.5 Å, and to H within 2.45, 2.2 and 2.25, and H to O within 1.3. Such a form is almost never the stable one, and many sites have none. Of about 2,100, 99% lay over the mean of the two neighbouring charges in HSE06, and a neutral H atom by 1.7 to 3.2 eV. In eight small radicals in r²SCAN, each element's largest principal values were on average within 3% of those of PySCF with all electrons. In another, whose spin lies in a p orbital of O, r²SCAN's isotropic part there was 50% too large, and HSE06's 4%. At a Zn with spin in its d shell, the core's term that is left out can exceed the isotropic coupling. In six defects' cells in r²SCAN, four k-points moved the largest isotropic coupling by at most 3%, though in three the gap closed, so a larger cell, which wasn't tried, might not hold the electron so. LAK's and HSE06's values are at r²SCAN's structure, and would differ at their own. No second code has repeated a film. Against the largest principal values at ten nuclei, of interstitial Zn in ZnSe, H in CaF₂, muonium in MgO and the radicals ZnH, GaO and InO, HSE06's median miss was 5%, with eight within 30%, which passes our bars of 15% and three quarters. r²SCAN's was 5%, and LAK's 6%. But the only Ga and In among them, in GaO and InO, were 46 and 68% too small in HSE06, 30 and 44% in r²SCAN, and 10 and 12% in LAK. We found no measured coupling of a vacancy, or in a film."], "members": [{"member": "cell 2, site 98, Zn 63 (3 O and 1 H)", "note": "Its form relaxes to another structure in HSE06, and ionises.", "LAK": -43.0, "HSE06": -70.0}, {"member": "cell 3, site 145, Zn 49 (4 O and 1 H)", "note": "Its form relaxes to another structure in HSE06, and ionises.", "r²SCAN": -56.0, "LAK": -57.0}, {"note": "Its form relaxes to another structure in HSE06, and ionises."}, {"member": "cell 5, site 79, Zn 31 (4 O and 1 H)", "HSE06": -52.0}, {"member": "cell 5, site 97, Zn 71 (4 O and 1 H)", "note": "Its form relaxes to another structure in HSE06, and ionises."}, {"note": "Its form relaxes to another structure in HSE06, and ionises."}, {"note": "Its form relaxes to another structure in HSE06, and ionises.", "r²SCAN": 7.0, "LAK": 7.0, "HSE06": 9.0}]}]}